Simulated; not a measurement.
{"formula": "CaTiSiO5", "space_group": "C2/c", "property": "point defect", "of": {"defect": "N on O's site", "site": ["O", "8f", 0.1013, 0.2125, 0.6169]}, "method": {"name": "HSE06 supercell at one k-point, with the atoms held where r²SCAN left them after a search in PBEsol, and corrected for its size", "program": "VASP 6.6.1, with our DFT code for the band gap and the permittivities, and pydefect 0.10.1 for the correction"}, "notes": ["In such a compound of Ti, HSE06's gap may be too wide as well as too narrow, and the levels' depths err with it.", "The remaining notes are on the crystal's structure and ground state.", "A measured crystal that otherwise matches it is reported with a distortion to a lower symmetry, which the calculated one lacks.", "In a wide-gap oxide of Ti, V, Nb, Ta, Mo or W, the gap in r²SCAN is typically 0 to 15% below the measured edge of absorption, by our tests."], "caution": "Some of these results are doubtful; see the notes after them.", "structure": {"cell": {"a": 6.574, "b": 8.697, "c": 7.038, "beta": 113.81}, "sites": [["Ca", "4e", 0, 0.3296, 0.25], ["Ti", "4a", 0, 0, 0], ["Si", "4e", 0, 0.681, 0.25], ["O", "4e", 0, 0.0702, 0.25], ["O", "8f", 0.1013, 0.2125, 0.6169], ["O", "8f", 0.1853, 0.4352, 0.9102]], "relaxed_in": "r²SCAN", "starting_structure": "a calculated one from the Materials Project"}, "values": {"host_band_gap_eV": 4.69, "stable_charges": [3, 2, 1, -1], "further_charges_may_be_stable": true, "transition_levels": [{"charges": "+3/+2", "above_valence_band_eV": 1.17, "below_conduction_band_eV": 3.52}, {"charges": "+2/+1", "above_valence_band_eV": 2.11, "below_conduction_band_eV": 2.57}, {"charges": "+1/-1", "above_valence_band_eV": 2.17, "below_conduction_band_eV": 2.52}]}, "ground_state": {"method": "r²SCAN", "program": "our DFT code", "energy_above_hull_meV_per_atom": 0, "magnetic_order": "none"}, "notes_on_the_results": {"notes": ["Charges from +3 to −1 were calculated, in a supercell of 80 atoms whose images lie 9.9 Å apart. There, at one mean-value k-point, away from Γ, VASP relaxed 17 defect structures with PBEsol, and then, with r²SCAN, the best at each charge that the defect held. A relaxation stops, often at its first step in the second functional, once it is predicted to gain under 4 meV more in the first or 8 meV in the second, and that gain is counted. One that runs out of steps may have up to 50 meV left. The size correction (after Kumagai and Oba) uses a static permittivity of 13 to 191 by axis. Of three sites it is on the one that is lowest at a charge of −1, by 0.09 and 0.40 eV in PBEsol. Its other charges were started only there, and on another site its levels may differ.", "VASP then ran HSE06 on five of the defect's structures and on the perfect cell, with the atoms held. Those are the states that were stable in r²SCAN or might become so, and the hybrid hasn't tested any other charge. The valence-band top is the perfect cell's highest level, moved by r²SCAN's step from its k-point to the true top, and the gap of 4.7 eV is HSE06's by our DFT code.", "As the Fermi level rises through the gap, the defect's charge goes from +3 to +2, then +1, then −1. (+3/+2) lies 1.17 eV above the valence-band top and 3.52 eV below the conduction-band bottom. (+2/+1) lies 2.11 eV above the valence-band top and 2.57 eV below the conduction-band bottom. (+1/−1) lies 2.17 eV above the valence-band top and 2.52 eV below the conduction-band bottom. It takes more than one electron at once (negative U), and there the charge 0 lies 0.24 eV higher.", "Counting from the valence-band top, the study from r²SCAN's energies, in the same gap, has (+3/+2) at 1.17 eV; (+2/−1) at 2.04 eV.", "At a charge of −1, it has 1 Si at 1.67 Å, 1 Ti at 1.84 Å and 2 Ca at 2.42 to 2.50 Å, where O had 1 Si at 1.64 Å, 1 Ti at 2.02 Å and 2 Ca at 2.43 to 2.60 Å. At a charge of +1, it has 1 O at 1.47 Å, 1 Si at 1.76 Å, 1 Ti at 1.99 Å and 1 Ca at 2.48 Å, where O had 1 Si at 1.64 Å, 1 Ti at 2.02 Å and 1 Ca at 2.43 Å, and lies 0.7 Å off the site, and one O atom has moved 0.7 Å towards the defect's site. At a charge of +2, with one unpaired electron and 91% of the atoms' spin on one N and one O, it has 1 O at 1.34 Å, 1 Si at 1.82 Å and 1 Ti at 2.09 Å, where O had 1 Si at 1.64 Å, 1 Ti at 2.02 Å and 1 Ca at 2.43 Å (of which 1 Ca is now 2.70 Å away), and lies 0.7 Å off the site, and one O atom has moved 0.9 Å towards the defect's site. At a charge of +3, it has 1 O at 1.25 Å, where O had 1 Si at 1.64 Å, 1 Ti at 2.02 Å and 1 Ca at 2.43 Å (of which 1 Ca is now 2.67 Å away, 1 Ti is now 2.88 Å away and 1 Si is now 1.85 Å away), and lies 0.7 Å off the site, and one O atom has moved 1.2 Å towards the defect's site.", "At a charge of +3, HSE06 leaves a force of 1.6 eV/Å, net of any in the perfect cell, on an atom, so that state might gain up to some tenths of an eV by relaxing.", "No charge more positive than +3 was calculated, though it may reach one, so a level may be missing. Only the nearest neighbours are listed, so longer bonds may be left out."], "on_the_method": {"known_error": "Only two deep acceptors' levels were checked, which were 0.06 and 0.13 eV deeper than measured."}}, "run_times": {"this_property": ["Our DFT code, r²SCAN single point (16 atoms, 48 k-points): 8 s on 4 vCPUs (AMD EPYC).", "Our DFT code, HSE06 single point with band energies (16 atoms, 30 k-points, bands at 5 k-points): 61 s on 16 vCPUs (AMD EPYC).", "Our DFT code, r²SCAN single point with band energies (16 atoms, 120 k-points, bands at 4 k-points): 12 s on 4 vCPUs (AMD EPYC).", "Our DFT code, r²SCAN DFPT Γ-point phonons, permittivity and Born charges with their ground state (16 atoms, 48 k-points, further k-points of its own for the field's response): 27 s on 16 vCPUs (AMD EPYC).", "Our DFT code, r²SCAN DFPT Γ-point phonons with their ground state (16 atoms, 245 k-points): 56 s on 16 vCPUs (AMD EPYC).", "pydefect, finite-size charge corrections, 22 runs: 2 to 5 s each on 4 vCPUs (AMD EPYC), summing to 81 s.", "Its runs, timed or not, include those on the perfect crystal, and the semilocal search for the defect's structures."]}}